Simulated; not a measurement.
{"formula": "Zr2FeCoIr2Al2", "space_group": "P-4m2", "property": "electric field gradients and quadrupole couplings", "method": {"name": "r²SCAN", "program": "dft", "known_error": "In our tests on 74 crystals, none a known magnet or with a U, 83 quadrupole couplings lay typically 10% from the measured ones, but small ones can be far off, and in four salts with nearly degenerate d orbitals Fe's Mössbauer splittings were mostly 1.6 to 3 times too large."}, "notes": ["Spin–orbit coupling is left out, which can move the gradients at and beside Ir. In our tests it moved some heavy elements' by next to nothing, and Bi's in Bi₂Se₃ by over half.", "The gradients are those of the magnetic state, whose order, uneven filling of the orbitals or slight distortion can give a site a gradient or an asymmetry that the structure's symmetry forbids. An NQR line leaves out the hyperfine field of that order, which would split it.", "The remaining notes are on the crystal's structure and ground state.", "r²SCAN puts the magnetic metals Cr, Fe and Co too low in energy beside many of their compounds, so one that has been made can seem unstable, most of all where that element is among its competing phases.", "r²SCAN can give a metal moments that are too large, or that the real one lacks, and can choose the wrong order."], "caution": "Some of these results are doubtful; see the notes after them.", "values": {"sites": null}, "structure": {"cell": {"a": 4.387, "c": 6.213}, "sites": [["Zr", "2g", 0, 0.5, 0.2497], ["Fe", "1a", 0, 0, 0], ["Co", "1c", 0.5, 0.5, 0.5], ["Ir", "1b", 0.5, 0.5, 0], ["Ir", "1d", 0, 0, 0.5], ["Al", "2g", 0, 0.5, 0.7501]], "relaxed_in": "r²SCAN", "starting_structure": "a calculated one from the Open Quantum Materials Database"}, "ground_state": {"method": "r²SCAN", "program": "dft", "energy_above_hull_meV_per_atom": 93, "magnetic_order": "antiferromagnetic"}, "notes_on_the_results": {"notes": ["The gradients are for atoms at rest. Vzz is the tensor's principal value of largest size, in 10²¹ V/m², and η its asymmetry. C_Q is the size of eQVzz/h, for ¹⁹¹Ir, which has spin 3/2 and Q = +816 mb (Stone, IAEA, INDC(NDS)-0833, 2021). A site's number counts its element's sites in the structure's order. None is given as a value, since a gradient at Ir didn't settle.", "The gradient at Ir1 didn't settle, since its Vzz of about −0.86 changes by 0.41 on a coarser mesh of k-points.", "At Ir2, Vzz = +1.36 along c and η = 0, so ¹⁹¹Ir has C_Q = 26.8 MHz and its NQR line at 13.4 MHz. A coarser mesh of k-points changes it by 9%.", "By Löwdin's projections, Ir2's d orbitals hold 8.05 electrons, and dxy + dx²−y² − (dxz + dyz)/2 − dz² is +0.04, with z along the axis of Vzz. These counts move charge from anions to cations, so they compare only between sites with like neighbours, and to about 0.03 electron. A positive imbalance makes Vzz more positive, but uneven p orbitals, which aren't counted, often outweigh it.", "Vzz at other sites: Zr +0.45 (with η = 1.00, so of unsure sign), Fe −0.29, Co +0.40, Al +0.14 (with η = 0.99, so of unsure sign). Vzz at Co is unsure, since it changes much with the k-points.", "At another element's site that isn't called unsure, a coarser mesh of k-points may change the gradient by up to a quarter, or by 0.04 × 10²¹ V/m² where it is small."]}, "run_times": {"this_property": ["r²SCAN single point with electric field gradients, 2 runs (16 atoms, spin-polarised, 800 eV cutoff): 80 s (360 k-points) and 2.4 min (768 k-points) on 16 vCPUs (AMD EPYC).", "r²SCAN single point (16 atoms, 360 k-points, spin-polarised): 34 s on 16 vCPUs (AMD EPYC).", "Together these used 69 vCPU-minutes."]}}